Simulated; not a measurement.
{"formula": "SrBi2HfO6", "space_group": "R3", "property": "elastic stiffness", "method": {"name": "r²SCAN, from the stresses under strains of about 1% with the atoms relaxed, at 0 K", "program": "dft", "known_error": "In our tests of r²SCAN on semiconductors and insulators without moments, the bulk modulus was typically 6% from the measured one (167 crystals), and the shear modulus 4%, mostly too high (57)."}, "notes": ["The constants are the independent ones, in Voigt's notation, with x along a and y in the plane of a and b.", "The values leave out spin–orbit coupling.", "The remaining notes are on the crystal's structure and ground state.", "With spin–orbit coupling a gap in r²SCAN is usually too narrow, so it needn't be nearer the real one than the gap without."], "structure": {"cell": {"a": 6.014, "c": 15.065}, "sites": [["Sr", "3a", 0, 0, 0], ["Bi", "3a", 0, 0, 0.2216], ["Bi", "3a", 0, 0, 0.7212], ["Hf", "3a", 0, 0, 0.5128], ["O", "9b", 0.0681, 0.3282, 0.1224], ["O", "9b", 0.0783, 0.6708, 0.2823]], "relaxed_in": "r²SCAN", "starting_structure": "a calculated one from the Alexandria database"}, "values": {"bulk_modulus_GPa": null, "shear_modulus_GPa": null, "young_modulus_GPa": null, "poisson_ratio": null, "elastically_stable": false, "elastic_constants_GPa": {"C11": 109, "C12": 106, "C13": 30.4, "C33": 79.8, "C44": 20.5, "C14": 1.1, "C15": -21.7}, "density_g_per_cm3": 8.23}, "ground_state": {"method": "r²SCAN", "program": "dft", "energy_above_hull_meV_per_atom": 103, "magnetic_order": "none"}, "notes_on_the_results": {"notes": ["The crystal is mechanically unstable, and has no moduli: a strain in the proportions ε₄ = −0.7, ε₆ = 1 lowers its energy.", "The remaining notes are on the crystal's structure and ground state.", "Without spin–orbit coupling, a wide gap in r²SCAN of an oxide of Bi is typically within about 10% of the measured edge of absorption."]}, "run_times": {"this_property": ["r²SCAN relaxation in a fixed cell for the elastic constants, 5 runs (10 atoms, 5×5×5 k-mesh): from 6 s (3 steps) to 35 s (6 steps) on 16 vCPUs, summing to 93 s."]}}